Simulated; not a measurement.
{"formula": "Ti3Ru4Ga", "space_group": "R-3m", "property": "electric field gradients and quadrupole couplings", "method": {"name": "r²SCAN", "program": "dft", "known_error": "In our tests on 74 crystals, 83 quadrupole couplings of various elements lay typically 10% from the measured ones, and within 25% four times in five, though small ones can be far off."}, "notes": ["The gradients are for atoms at rest. Vzz is the tensor's principal value of largest size. A coupling is the size of eQVzz/h, for the isotope's tabulated quadrupole moment Q (Stone, IAEA, INDC(NDS)-0833, 2021). A site's number counts its element's sites in the structure's order."], "caution": "Some of these results are doubtful; see the notes after them.", "values": {"sites": {"Ti1": {"Vzz_1e21_V_per_m2": 0.66, "asymmetry": 0.0, "isotope": "49Ti", "quadrupole_coupling_size_MHz": 3.92, "highest_NQR_line_MHz": 0.841}, "Ti2": {"Vzz_1e21_V_per_m2": 0.51, "asymmetry": 0.0, "isotope": "49Ti", "quadrupole_coupling_size_MHz": 3.02, "highest_NQR_line_MHz": 0.647}, "Ru1": {"Vzz_1e21_V_per_m2": 5.26, "asymmetry": 0.0, "isotope": "101Ru", "quadrupole_coupling_size_MHz": 58.5, "highest_NQR_line_MHz": 17.6}, "Ru2": {"Vzz_1e21_V_per_m2": -0.36, "asymmetry": 0.0, "isotope": "101Ru", "quadrupole_coupling_size_MHz": 3.98, "highest_NQR_line_MHz": 1.19}, "Ga": {"Vzz_1e21_V_per_m2": -0.05, "asymmetry": 0.0, "Vzz_axis": "along c (towards a neighbouring Ru)", "isotope": "69Ga", "quadrupole_coupling_size_MHz": 0.197, "highest_NQR_line_MHz": 0.099}}}, "structure": {"cell": {"a": 4.318, "c": 21.015}, "sites": [["Ti", "3a", 0, 0, 0], ["Ti", "6c", 0, 0, 0.2461], ["Ru", "6c", 0, 0, 0.1225], ["Ru", "6c", 0, 0, 0.3743], ["Ga", "3b", 0, 0, 0.5]], "relaxed_in": "r²SCAN", "starting_structure": "a guess, made by putting other elements into another crystal's structure, and relaxing or resizing it with learned potentials"}, "ground_state": {"method": "r²SCAN", "program": "dft", "energy_above_hull_meV_per_atom": 0, "magnetic_order": "none"}, "notes_on_the_results": {"notes": ["At Ga, a coarser mesh of k-points changes the gradient by 32%.", "By Löwdin's projections, Ga's p orbital along the axis of Vzz holds 0.84 electrons, and the two across it 0.85 each on average. These counts move charge from anions to cations, so they compare only between sites with like neighbours, and to about 0.03 electron. In our tests an imbalance of under 0.2 electron followed the gradient poorly.", "At Ti1, Ti2, Ru1 and Ru2, a coarser mesh of k-points may change the gradient by up to a quarter, or by 0.04 × 10²¹ V/m² where it is small.", "The remaining notes are on the crystal's structure and ground state.", "Learned potentials relaxed some other structures of this formula and put them higher, and DFT didn't calculate them, so one may still be lower."]}, "run_times": {"this_property": ["r²SCAN single point with electric field gradients (8 atoms, 4,000 k-points): 19 s on 16 vCPUs (AMD EPYC).", "r²SCAN single point with electric field gradients (8 atoms, 1,728 k-points): 46 s on 4 vCPUs (AMD EPYC).", "r²SCAN single point (8 atoms, 864 k-points): 20 s on 4 vCPUs (AMD EPYC).", "Together these used 9.5 vCPU-minutes."]}}